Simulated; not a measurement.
{"formula": "InSnO2F", "space_group": "P4mm", "property": "spin–orbit splittings at the band edges", "method": {"name": "r²SCAN with spin–orbit coupling", "program": "dft", "known_error": "In our tests on 11 semiconductors with no atom heavier than tellurium, r²SCAN's split-off energies were typically 5% under the measured ones (in Carrier and Wei, arXiv:cond-mat/0403409), while its gaps are usually too narrow, and its spin splittings have had only one test against measurement (Sakano et al., arXiv:1205.3005)."}, "notes": ["The bands, and so the gap, were made self-consistent with spin–orbit coupling, with no atom moved.", "The remaining notes are on the crystal's structure and ground state.", "The gap of an oxide of Zn, Cd, In or tetravalent Sn in r²SCAN+rVV10 is often half the real one."], "values": {"r²SCAN_gap_without_the_coupling_eV": 2.01, "r²SCAN_gap_with_the_coupling_eV": 2.0, "valence_top_at": "R", "conduction_bottom_at": "Z", "valence_spin_splitting_meV": 0, "valence_spin_splitting_coefficient_α_eV_Å": "under 0.05", "conduction_spin_splitting_meV": 0, "conduction_spin_splitting_coefficient_α_eV_Å": 0.16}, "structure": {"cell": {"a": 3.966, "c": 4.829}, "sites": [["In", "1a", 0, 0, 0], ["Sn", "1b", 0.5, 0.5, 0.3931], ["O", "2c", 0.5, 0, 0.1491], ["F", "1a", 0, 0, 0.5771]], "relaxed_in": "r²SCAN+rVV10", "starting_structure": "a calculated one from the Open Quantum Materials Database"}, "ground_state": {"method": "r²SCAN+rVV10", "program": "dft", "energy_above_hull_meV_per_atom": 100, "magnetic_order": "none"}, "notes_on_the_results": {"notes": ["Without the coupling, neither edge is a threefold level that lies clear of the other bands, so no split-off energy is given.", "Spins at the valence edge: the band's two branches lie within 1 meV of each other. Near R they have no splitting that is linear in k, or one with a coefficient under 0.05 eV Å. The fit gives about 0.048, which is too small to be resolved here.", "Spins at the conduction edge: the band's two branches lie within 1 meV of each other. Near Z they part by 2αk, with a linear coefficient α of 0.16 eV Å across [0 0 1] and next to nothing along it. The spins circle round the point at right angles to k, in Rashba's pattern. Their component along any one axis makes up at most 50% of their squared length, with each direction of k weighted by its splitting squared. Rashba's pattern makes up 100% of the spins' squared length, with the same weights."]}, "run_times": {"this_property": ["r²SCAN single point, 2 runs (5 atoms): 5 s (108 k-points) and 9 s (490 k-points) on 4 vCPUs (AMD EPYC).", "r²SCAN single point with band energies, 2 runs (5 atoms, 108 k-points): 7 s (bands at 23 k-points) and 10 s (bands at 98 k-points) on 4 vCPUs (AMD EPYC).", "r²SCAN+SOC single point with band energies (5 atoms, 108 k-points, with a search for the band edges over many further k-points): 14 s on 16 vCPUs (AMD EPYC).", "Together these used 5.8 vCPU-minutes."]}}